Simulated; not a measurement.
{"formula": "SmNiSb2", "space_group": "P4/nmm", "property": "electric field gradients and quadrupole couplings", "method": {"name": "r²SCAN", "program": "our DFT code", "known_error": "In our tests on 74 crystals, 83 quadrupole couplings of various elements lay typically 10% from the measured ones, and within 25% four times in five, though small ones can be far off."}, "notes": ["The gradients are for atoms at rest. Vzz is the tensor's principal value of largest size. A coupling is the size of eQVzz/h, for the isotope's tabulated quadrupole moment Q (Stone, IAEA, INDC(NDS)-0833, 2021). A site's number counts its element's sites in the structure's order.", "Spin–orbit coupling is left out, which can move the gradients at and beside Sb. In our tests it moved some heavy elements' by next to nothing, and Bi's in Bi₂Se₃ by over half.", "The gradient at Ni is less sure than the known error says. In our repeats of gradients over 0.3 × 10²¹ V/m² that passed our other checks, our DFT code's and VASP's sizes differed by over a quarter at 17 of 48 sites of Ni and 12 of 44 of Ir, against 4% of all others.", "In our tests on five metals of lanthanides with 4f in the core, each relaxed in both codes, our DFT code's and VASP's gradients at atoms other than the lanthanide and Pt differed by up to a quarter, and small ones and their asymmetries by more.", "Any hyperfine field from the 4f moments of Sm is left out.", "The remaining notes are on the crystal's structure and ground state.", "Sm is calculated as trivalent, with its 4f electrons held in the core, so their moment and levels are left out. Its PAW file is pslibrary's, regenerated with an added f projector that was set by agreement with VASP.", "The ground state's values with spin–orbit coupling are our DFT code's without it, plus the changes that VASP finds in r²SCAN, since our DFT code can't add it with our PAW files that hold 4f electrons in the core."], "caution": "Some of these results are doubtful; see the notes after them.", "structure": {"origin_choice": 2, "cell": {"a": 4.363, "c": 9.65}, "sites": [["Sm", "2c", 0.25, 0.25, 0.2415], ["Ni", "2a", 0.75, 0.25, 0], ["Sb", "2b", 0.75, 0.25, 0.5], ["Sb", "2c", 0.25, 0.25, 0.8675]], "relaxed_in": "r²SCAN", "starting_structure": "a calculated one from the Materials Project"}, "values": {"sites": {"Sm": {"Vzz_1e21_V_per_m2": null}, "Ni": {"Vzz_1e21_V_per_m2": 0.87, "asymmetry": 0.0, "isotope": "61Ni", "quadrupole_coupling_size_MHz": 3.4, "highest_NQR_line_MHz": 1.7}, "Sb1": {"Vzz_1e21_V_per_m2": -35.5, "asymmetry": 0.0, "Vzz_axis": "along c", "isotope": "121Sb", "quadrupole_coupling_size_MHz": 466, "highest_NQR_line_MHz": 140}, "Sb2": {"Vzz_1e21_V_per_m2": 4.69, "asymmetry": 0.0, "Vzz_axis": "along c", "isotope": "121Sb", "quadrupole_coupling_size_MHz": 61.6, "highest_NQR_line_MHz": 18.5}}}, "ground_state": {"method": "r²SCAN", "program": "our DFT code", "energy_above_hull_meV_per_atom": 48, "magnetic_order_without_4f_moments": "none"}, "notes_on_the_results": {"notes": ["In 10²¹ V/m², Vzz comes out as −3.51 (asymmetry 0.00) at Sm. That isn't given as a value, since the 4f electrons are frozen as a round shell, which leaves out their own gradient.", "By Löwdin's projections, Sb1's p orbital along the axis of Vzz holds 1.39 electrons, and the two across it 1.01 each on average; Sb2's p orbital along the axis of Vzz holds 1.24 electrons, and the two across it 1.26 each on average. These counts move charge from anions to cations, so they compare only between sites with like neighbours, and to about 0.03 electron. In our tests such counts followed large changes of a gradient, but not always those of about 10%.", "At Ni, a coarser mesh of k-points may change the gradient by up to a quarter, or by 0.04 × 10²¹ V/m² where it is small."]}, "run_times": {"this_property": ["Our DFT code, r²SCAN single point with electric field gradients (8 atoms, 2,028 k-points): 16 s on 16 vCPUs (AMD EPYC).", "Our DFT code, r²SCAN single point with electric field gradients (8 atoms, 1,024 k-points): 36 s on 4 vCPUs (AMD EPYC).", "Our DFT code, r²SCAN single point (8 atoms, 486 k-points): 28 s on 4 vCPUs (AMD EPYC).", "Together these used 8.5 vCPU-minutes."]}}